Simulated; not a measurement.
{"property": "hyperfine couplings of a paramagnetic defect, as ESR and ENDOR would see them", "host": "rock-salt MgO", "formula": "MgO", "defect": "S on a site of O", "symbol": "S_O", "charge": 1, "spin_S": "1/2", "method": "Every coupling is calculated by DFT, and not measured, in the plane-wave PAW program VASP 6.6.1 (a patched build), with the tensors as in Szász, Hornos, Marsman and Gali (Phys. Rev. B 88, 075202). Each is under its method's name: the screened hybrid HSE06; DD-PBE0, an unscreened hybrid with a share of 1/ε∞ = 0.333 of exact exchange (with ε∞ from r²SCAN in our DFT code); the meta-GGA r²SCAN; or the GGA PBEsol. With less exact exchange a trapped carrier tends to spread further. The cell has 160 sites, on r²SCAN's lattice from our DFT code, with the Γ point alone, a cutoff of 405 eV and the PAW files Mg_pv, O and S_GW. The starting structure and the spin came from an earlier search over sites, shapes and spins, in r²SCAN and HSE06 in our DFT code. HSE06 relaxed it at that spin, aiming at forces under 0.05 eV/Å. Each method was then made self-consistent at that one structure and spin, from HSE06's orbitals. The contact term includes VASP's perturbative term for the core's polarisation at O, which VASP finds with a GGA's potential in every method. It leaves out the frozen core's polarisation at Mg and S. The calculation is scalar-relativistic, with no spin–orbit coupling, and so has no g shift and no orbital term. It has no vibrations either. Nuclear spins, moments and abundances are from EasySpin's table, after Stone (IAEA INDC(NDS)-0658 and 0650).", "lab_check": "For nuclei other than transition-metal guests' own, the method passed its check against 73 measured couplings of 45 centres: HSE06's median error in a coupling's size was 7%, with 65 within 30%. DD-PBE0's was 7%, r²SCAN's 10% and PBEsol's 19%. HSE06's median error in 16 measured quadrupole couplings' sizes was 8%, and 58 of 71 centres had the point group of their source's model. Signs weren't checked, and many of the measured values were read from abstracts or from others' tables. Another 8 measured centres have no finished calculation.", "known_error": "In tests in HSE06 on a few centres, the largest coupling of the atom with the most spin changed by up to 7% in a cell twice as large (5 centres, in SiC, AlN, Si₃N₄ and HfO₂), by up to 3% with a higher cutoff and finer grids (9 centres), and by under 1% when relaxed further (10). In the first two of those tests, weaker couplings changed by up to 11% and 6%. All of those were at the Γ point. For five more centres in smaller cells of InGaZnO₄, In₂O₃ and ZnO, three of them at a mean-value point, the higher cutoff and finer grids changed none by over 4%. In narrower gaps the spin reaches further, and the errors are larger: for Se⁺ in Si, in PBEsol, 512 sites on a mesh changed the nearest Si's coupling by about 20%, and a weaker one by over a factor of two. Each PAW file was tested on a few small radicals or free ions, against all-electron X2C in PySCF in the same functional, with the coupling's operator by our own code. Each isotope below has VASP's error in a for the worst test with s-like spin, and for the worst with pure p or d spin, whose a comes from polarisation alone, where there was such a test. Those errors are percentages of the all-electron HSE06 value, and a positive one lies on the side away from zero. With p or d spin, much of r²SCAN's and PBEsol's difference from HSE06 in a is this error in the core's treatment, so b and the atoms' spins compare the functionals more fairly. The field gradients weren't tested in that way. Quadrupole couplings of B, Zn, Ga, Ge and In may be somewhat off. Searching 47 defects again, with three times the random moves, found a state that was over 0.1 eV lower at 5 of their 154 stable charges (3%), all in oxides.", "definitions": "Couplings are for H = S·A·I, with the state's whole spin S, and include the sign of the isotope's magnetic moment. The isotropic part a is the contact term. The axial part b is half of the dipolar principal value of largest size, so an axial tensor has a + 2b along its axis and a − b across it. At g = 2, 28.0 MHz splits a line by 1 mT. Vzz is the electric field gradient's principal value of largest size, and η is |Vxx − Vyy|/|Vzz|. In the methods other than HSE06, b and Vzz are from the principal values whose axes lie nearest to HSE06's. An atom's spin is the net spin, in electrons, of all the space that is nearer to it than to any other atom, so a vacancy's is shared among its neighbours. The parts by angular momentum are those within its PAW sphere, which misses much of a diffuse orbital and can take in some of a neighbour's. Places are in Å from the defect's middle. They and the axes are in the Cartesian frame of the primitive cell below. A small v is a vacancy.", "structure_in_HSE06": {"in_words": "One S lies on a 6-fold site of O, with 6 Mg at 2.31 to 2.33 Å and 2 O at 2.92 Å.", "atoms_as_element_x_y_z_spin": ["S 0.00 0.00 0.00 0.48", "Mg 0.00 0.00 2.31 0.00", "Mg 0.00 0.00 -2.31 0.00", "Mg 2.32 0.06 0.01 0.01", "Mg -2.32 -0.06 -0.01 0.01", "Mg -0.06 -2.33 0.00 0.01", "Mg 0.06 2.33 0.00 0.01", "O 2.06 -2.06 0.00 0.14", "O -2.06 2.06 0.00 0.14"]}, "spin_on_all_atoms_by_element": {"HSE06": {"Mg": 0.03, "O": 0.49, "S": 0.48}, "DD-PBE0": {"Mg": 0.03, "O": 0.44, "S": 0.53}, "r²SCAN": {"Mg": 0.02, "O": 0.59, "S": 0.39}, "PBEsol": {"Mg": 0.03, "O": 0.62, "S": 0.34}}, "isotopes": {"³³S": {"I": "3/2", "γ/2π_MHz/T": 3.272, "Q_barn": -0.0678, "natural_abundance_percent": 0.76, "tests_on_radicals": {"with s-like spin": {"all_electron_a_in_HSE06_MHz": 230, "VASP's_error_percent": {"HSE06": 1, "r²SCAN": -3, "PBEsol": 3}}, "with pure p spin": {"all_electron_a_in_HSE06_MHz": 34.3, "VASP's_error_percent": {"HSE06": -1, "r²SCAN": -18, "PBEsol": 18}}, "VASP's_error_in_b_in_HSE06_percent": 0}}, "¹⁷O": {"I": "5/2", "γ/2π_MHz/T": -5.774, "Q_barn": -0.0256, "natural_abundance_percent": 0.038, "tests_on_radicals": {"with s-like spin": {"all_electron_a_in_HSE06_MHz": -275, "VASP's_error_percent": {"HSE06": 3, "r²SCAN": 15, "PBEsol": 6}}, "with pure p spin": {"all_electron_a_in_HSE06_MHz": -58.8, "VASP's_error_percent": {"HSE06": 5, "r²SCAN": 69, "PBEsol": 19}}, "VASP's_error_in_b_in_HSE06_percent": 2}}, "²⁵Mg": {"I": "5/2", "γ/2π_MHz/T": -2.608, "Q_barn": 0.199, "natural_abundance_percent": 10.0, "tests_on_radicals": {"with s-like spin": {"all_electron_a_in_HSE06_MHz": -177, "VASP's_error_percent": {"HSE06": 0, "r²SCAN": -6, "PBEsol": 0}}, "VASP's_error_in_b_in_HSE06_percent": 1}}}, "about_the_shells": "No symmetry was imposed on the runs. The approximate point group has those of the crystal's operations that keep the nearby atoms within 0.07 Å (0.2 Å in a flexible network, if its bonds match), and the main spins and their couplings within 15%, in HSE06 or on a mesh if one was run. Spins and tensors are averaged over it, since the supercell and its k-point often have less symmetry than the defect. Where they split like nuclei by more than that, the group found is too low. A shell is the nuclei of one element that lie about as far from the defect's middle and whose principal values match within about 5% of the largest, by symmetry or by chance. Its values are their mean, and its place, neighbours and axis are those of one of them. Only the defect's own atoms, those with the most spin and the most strongly coupled are given, and none that lies nearly as close to the defect's image in the next cell. The values are for one frozen structure, whose spin can be gathered on fewer atoms than ESR finds. A real centre that hops or tunnels between like distortions shows their average, and one on another of the host's sites may differ.", "approximate_point_group": "D2h", "shells": [{"nucleus": "³³S", "count": 1, "role": "the defect's own and the one with the most spin in HSE06", "place_Å": "0.00 0.00 0.00", "neighbours": "6 Mg at 2.31 to 2.33 Å", "spin_on_each_atom": {"HSE06": 0.484, "DD-PBE0": 0.528, "r²SCAN": 0.392, "PBEsol": 0.344}, "spin_in_its_sphere_in_HSE06": {"s": 0.009, "p": 0.345}, "isotropic_a_MHz": {"HSE06": 5.65, "DD-PBE0": 4.54, "r²SCAN": 24.1}, "axial_b_MHz": {"HSE06": 55.5, "DD-PBE0": 60.4, "r²SCAN": 44.3, "PBEsol": 39.4}, "principal_values_in_HSE06_MHz": [117, -50.1, -49.7], "axis_of_b_in_HSE06": "0.71 -0.71 0.00", "quadrupole_coupling_eQVzz/h_MHz": {"HSE06": -37.4, "DD-PBE0": -40.9, "r²SCAN": -29.2, "PBEsol": -25.9}, "η_in_HSE06": 0.05}, {"nucleus": "¹⁷O", "count": 2, "place_Å": "2.06 -2.06 0.00", "from_the_nearest_atom_with_the_most_spin_Å": 2.92, "neighbours": "6 Mg at 2.11 to 2.18 Å", "spin_on_each_atom": {"HSE06": 0.139, "DD-PBE0": 0.135, "r²SCAN": 0.132, "PBEsol": 0.123}, "spin_in_its_sphere_in_HSE06": {"s": 0.004, "p": 0.12}, "isotropic_a_MHz": {"HSE06": -20.2, "DD-PBE0": -23.5, "r²SCAN": -23.4, "PBEsol": -10.6}, "core's_part_of_a_in_HSE06_MHz": 19.5, "axial_b_MHz": {"HSE06": -22.9, "DD-PBE0": -22.7, "r²SCAN": -21.5, "PBEsol": -19.1}, "principal_values_in_HSE06_MHz": [-66.1, 2.79, 2.71], "axis_of_b_in_HSE06": "0.71 -0.71 0.00", "quadrupole_coupling_eQVzz/h_MHz": {"HSE06": -2.4, "DD-PBE0": -2.39, "r²SCAN": -2.09, "PBEsol": -1.83}, "η_in_HSE06": 0.42}, {"nucleus": "¹⁷O", "count": 8, "place_Å": "2.13 0.01 -2.12", "from_the_nearest_atom_with_the_most_spin_Å": 3.0, "neighbours": "6 Mg at 2.10 to 2.14 Å", "spin_on_each_atom": {"HSE06": 0.018, "DD-PBE0": 0.016, "r²SCAN": 0.025, "PBEsol": 0.026}, "spin_in_its_sphere_in_HSE06": {"p": 0.017}, "isotropic_a_MHz": {"HSE06": -1.6, "DD-PBE0": -1.8, "r²SCAN": -2.83, "PBEsol": -1.01}, "core's_part_of_a_in_HSE06_MHz": 2.69, "axial_b_MHz": {"HSE06": -3.4, "DD-PBE0": -3.06, "r²SCAN": -4.23, "PBEsol": -4.27}, "principal_values_in_HSE06_MHz": [-8.41, 1.81, 1.78], "axis_of_b_in_HSE06": "0.73 -0.17 -0.67", "quadrupole_coupling_eQVzz/h_MHz": {"HSE06": -0.56, "DD-PBE0": -0.57, "r²SCAN": -0.55, "PBEsol": -0.52}, "η_in_HSE06": 0.54}, {"nucleus": "¹⁷O", "count": 2, "place_Å": "-4.19 4.19 -0.01", "from_the_nearest_atom_with_the_most_spin_Å": 5.93, "neighbours": "6 Mg at 2.08 to 2.11 Å", "spin_on_each_atom": {"HSE06": 0.01, "DD-PBE0": 0.007, "r²SCAN": 0.014, "PBEsol": 0.016}, "spin_in_its_sphere_in_HSE06": {"p": 0.009}, "isotropic_a_MHz": {"HSE06": -0.75, "DD-PBE0": -0.77, "r²SCAN": -1.82, "PBEsol": -0.62}, "core's_part_of_a_in_HSE06_MHz": 1.43, "axial_b_MHz": {"HSE06": -1.73, "DD-PBE0": -1.4, "r²SCAN": -2.41, "PBEsol": -2.56}, "principal_values_in_HSE06_MHz": [-4.21, 1.02, 0.94], "axis_of_b_in_HSE06": "0.71 -0.71 0.00", "quadrupole_coupling_eQVzz/h_MHz": {"HSE06": -0.3, "DD-PBE0": -0.26, "r²SCAN": -0.38, "PBEsol": -0.39}, "η_in_HSE06": 0.39}, {"nucleus": "²⁵Mg", "count": 4, "place_Å": "-2.32 -0.06 -0.01", "from_the_nearest_atom_with_the_most_spin_Å": 2.32, "neighbours": "5 O at 1.94 to 2.14 Å and 1 S at 2.32 Å", "spin_on_each_atom": {"HSE06": 0.011, "DD-PBE0": 0.012, "r²SCAN": 0.009, "PBEsol": 0.009}, "spin_in_its_sphere_in_HSE06": {"s": -0.001, "p": 0.001, "d": 0.002}, "isotropic_a_MHz": {"HSE06": 1.94, "DD-PBE0": 2.02, "r²SCAN": 1.36, "PBEsol": 0.89}, "axial_b_MHz": {"HSE06": -0.59, "DD-PBE0": -0.65, "r²SCAN": -0.48, "PBEsol": -0.41}, "principal_values_in_HSE06_MHz": [2.55, 2.52, 0.76], "axis_of_b_in_HSE06": "1.00 -0.09 0.00", "quadrupole_coupling_eQVzz/h_MHz": {"HSE06": -5.33, "DD-PBE0": -4.89, "r²SCAN": -6.51, "PBEsol": -5.99}, "η_in_HSE06": 0.16}, {"nucleus": "²⁵Mg", "count": 2, "place_Å": "0.00 0.00 -2.31", "from_the_nearest_atom_with_the_most_spin_Å": 2.31, "neighbours": "5 O at 1.95 to 2.14 Å and 1 S at 2.31 Å", "spin_on_each_atom": {"HSE06": -0.003, "DD-PBE0": -0.004, "r²SCAN": -0.004, "PBEsol": -0.002}, "spin_in_its_sphere_in_HSE06": {"s": -0.001, "p": -0.001}, "isotropic_a_MHz": {"HSE06": 1.73, "DD-PBE0": 1.81, "r²SCAN": 1.63, "PBEsol": 1.33}, "axial_b_MHz": {"HSE06": -0.08, "DD-PBE0": -0.08, "r²SCAN": -0.03, "PBEsol": -0.04}, "principal_values_in_HSE06_MHz": [1.86, 1.76, 1.58], "axis_of_b_in_HSE06": "0.00 0.00 1.00", "quadrupole_coupling_eQVzz/h_MHz": {"HSE06": -7.52, "DD-PBE0": -7.26, "r²SCAN": -8.47, "PBEsol": -7.73}, "η_in_HSE06": 0.04}, {"nucleus": "²⁵Mg", "count": 4, "place_Å": "4.24 -2.11 0.00", "from_the_nearest_atom_with_the_most_spin_Å": 4.73, "neighbours": "6 O at 2.07 to 2.18 Å", "spin_on_each_atom": {"HSE06": 0.001, "DD-PBE0": 0.001, "r²SCAN": 0.001, "PBEsol": 0.001}, "isotropic_a_MHz": {"HSE06": 0.72, "DD-PBE0": 0.66, "r²SCAN": 0.61, "PBEsol": 0.5}, "axial_b_MHz": {"HSE06": -0.14, "DD-PBE0": -0.14, "r²SCAN": -0.14, "PBEsol": -0.13}, "principal_values_in_HSE06_MHz": [0.86, 0.86, 0.42], "axis_of_b_in_HSE06": "0.99 -0.11 0.00", "quadrupole_coupling_eQVzz/h_MHz": {"HSE06": 2.21, "DD-PBE0": 2.22, "r²SCAN": 2.08, "PBEsol": 1.81}, "η_in_HSE06": 0.65}, {"nucleus": "²⁵Mg", "count": 4, "place_Å": "2.09 -2.09 2.11", "from_the_nearest_atom_with_the_most_spin_Å": 3.63, "neighbours": "6 O at 2.10 to 2.11 Å", "spin_on_each_atom": {"HSE06": -0.002, "DD-PBE0": -0.002, "r²SCAN": -0.002, "PBEsol": -0.001}, "isotropic_a_MHz": {"HSE06": 0.5, "DD-PBE0": 0.47, "r²SCAN": 0.58, "PBEsol": 0.56}, "axial_b_MHz": {"HSE06": -0.07, "DD-PBE0": -0.08, "r²SCAN": -0.06, "PBEsol": -0.05}, "principal_values_in_HSE06_MHz": [0.61, 0.55, 0.36], "axis_of_b_in_HSE06": "0.42 -0.42 0.81", "quadrupole_coupling_eQVzz/h_MHz": {"HSE06": -0.39, "DD-PBE0": -0.39, "r²SCAN": -0.36, "PBEsol": -0.26}}], "agreement_between_methods": {"about": "Each is against HSE06. The overlap is 1 − Σ|s − s′|/Σ(|s| + |s′|) over all atoms, and is 1 where their spins are the same. The counts and the mean are over the shells above that have a principal value of 5 MHz or more in HSE06, and the mean is of the changes' sizes, in the principal value whose axis lies nearest to that of HSE06's largest.", "DD-PBE0": {"overlap_of_the_atoms'_spins": 0.95, "shells_with_the_same_sign_of_a": "3 of 3", "same_strongest_shell": true, "mean_change_in_the_largest_principal_value_percent": 6}, "r²SCAN": {"overlap_of_the_atoms'_spins": 0.89, "shells_with_the_same_sign_of_a": "3 of 3", "same_strongest_shell": true, "mean_change_in_the_largest_principal_value_percent": 13}, "PBEsol": {"overlap_of_the_atoms'_spins": 0.83, "shells_with_the_same_sign_of_a": "3 of 3", "same_strongest_shell": true, "mean_change_in_the_largest_principal_value_percent": 22}}, "host_crystal": {"space_group": "Fm-3m", "primitive_cell_Å": ["2.1019 -2.1019 0.0000", "-2.1019 0.0000 -2.1019", "2.1019 2.1019 0.0000"], "supercell_matrix": [[1, 4, 5], [-1, -2, 3], [3, -2, -1]], "nearest_image_Å": 12.6}, "run_times": ["a rough start in PBEsol or PBEsol+U, an HSE06 relaxation, and the couplings in HSE06 and then in the three other methods, in VASP (160 atoms): 4,901 s on 16 vCPUs (AMD EPYC)."]}